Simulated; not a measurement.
{"formula": "C12H16N6NiO2S2", "space_group": "P-1", "property": "electric field gradients and quadrupole couplings", "method": {"name": "r²SCAN+rVV10", "program": "our DFT code", "known_error": "In our tests on 74 crystals, none a known magnet or with a U, 83 quadrupole couplings lay typically 10% from the measured ones, but small ones can be far off, and in four salts with nearly degenerate d orbitals Fe's Mössbauer splittings were mostly 1.6 to 3 times too large."}, "notes": ["The gradients are for atoms at rest. Vzz is the tensor's principal value of largest size. A coupling is the size of eQVzz/h, for the isotope's tabulated quadrupole moment Q (Stone, IAEA, INDC(NDS)-0833, 2021). A site's number counts its element's sites in the structure's order.", "The gradient at Ni is less sure than the known error says. In our repeats of gradients over 0.3 × 10²¹ V/m² that passed our other checks, our DFT code's and VASP's sizes differed by over a quarter at 17 of 48 sites of Ni and 12 of 44 of Ir, against 4% of all others.", "The gradients are those of the magnetic state, whose order, uneven filling of the orbitals or slight distortion can give a site a gradient or an asymmetry that the structure's symmetry forbids. Where it makes a site's atoms differ, the largest is given. An NQR line leaves out the hyperfine field of that order, which would split it.", "Our tests had no ²H, and no ¹⁴N in a molecule. Where water or a CH₃, NH₃ or NH₄ group turns, a measured coupling is an average, and can be far smaller.", "The remaining notes are on the crystal's structure and ground state.", "Without a U, the gap in r²SCAN+rVV10 of a compound with moments on an open d shell can be several times too narrow.", "r²SCAN+rVV10 can choose the wrong magnetic order, or give one to a crystal that really has none."], "caution": "Some of these results are doubtful; see the notes after them.", "structure": {"cell": {"a": 6.853, "b": 7.797, "c": 9.025, "alpha": 63.7, "beta": 68.02, "gamma": 81.92}, "sites": [["Ni", "1a", 0, 0, 0], ["C", "2i", 0.1313, 0.5974, 0.1777], ["C", "2i", 0.2099, 0.2632, 0.3682], ["C", "2i", 0.2111, 0.4173, 0.1947], ["C", "2i", 0.2203, 0.6994, 0.8805], ["C", "2i", 0.2926, 0.5187, 0.8976], ["C", "2i", 0.4277, 0.1962, 0.6965], ["O", "2i", 0.1279, 0.0209, 0.1677], ["N", "2i", 0.1354, 0.7365, 0.0224], ["N", "2i", 0.2567, 0.1368, 0.7926], ["N", "2i", 0.2874, 0.3788, 0.053], ["H", "2i", 0.0603, 0.6288, 0.2919], ["H", "2i", 0.0745, 0.1649, 0.4281], ["H", "2i", 0.1947, 0.9169, 0.242], ["H", "2i", 0.2021, 0.3222, 0.4593], ["H", "2i", 0.2205, 0.1353, 0.1122], ["H", "2i", 0.2255, 0.814, 0.7543], ["H", "2i", 0.3508, 0.1786, 0.351], ["H", "2i", 0.355, 0.4866, 0.7833], ["S", "2i", 0.3364, 0.719, 0.4386]], "relaxed_in": "r²SCAN+rVV10", "starting_structure": "a measured one from the Crystallography Open Database"}, "values": {"sites": {"Ni": {"Vzz_1e21_V_per_m2": 4.28, "asymmetry": 0.46, "isotope": "61Ni", "quadrupole_coupling_size_MHz": 16.8, "highest_NQR_line_MHz": 8.69}, "C1": {"Vzz_1e21_V_per_m2": 2.74, "asymmetry": 0.78}, "C2": {"Vzz_1e21_V_per_m2": 1.01, "asymmetry": 0.25}, "C3": {"Vzz_1e21_V_per_m2": 3.2, "asymmetry": 0.55}, "C4": {"Vzz_1e21_V_per_m2": 2.95, "asymmetry": 0.89}, "C5": {"Vzz_1e21_V_per_m2": 3.26, "asymmetry": 0.68}, "C6": {"Vzz_1e21_V_per_m2": -3.15, "asymmetry": 0.02}, "O": {"Vzz_1e21_V_per_m2": -14.0, "asymmetry": 0.64, "isotope": "17O", "quadrupole_coupling_size_MHz": 8.69, "highest_NQR_line_MHz": 2.44}, "N1": {"Vzz_1e21_V_per_m2": -7.84, "asymmetry": 0.47, "Vzz_axis": "at 59° to its shortest bond (to C)", "isotope": "14N", "quadrupole_coupling_size_MHz": 3.88, "highest_NQR_line_MHz": 3.37}, "N2": {"Vzz_1e21_V_per_m2": -2.9, "asymmetry": 0.11, "Vzz_axis": "towards a neighbouring C", "isotope": "14N", "quadrupole_coupling_size_MHz": 1.43, "highest_NQR_line_MHz": 1.11}, "N3": {"Vzz_1e21_V_per_m2": -9.34, "asymmetry": 0.39, "Vzz_axis": "at 58° to its shortest bond (to C)", "isotope": "14N", "quadrupole_coupling_size_MHz": 4.62, "highest_NQR_line_MHz": 3.91}, "H1": {"Vzz_1e21_V_per_m2": 2.83, "asymmetry": 0.09, "isotope": "2H", "quadrupole_coupling_size_MHz": 0.195, "highest_NQR_line_MHz": 0.151}, "H2": {"Vzz_1e21_V_per_m2": 2.75, "asymmetry": 0.03, "isotope": "2H", "quadrupole_coupling_size_MHz": 0.19, "highest_NQR_line_MHz": 0.144}, "H3": {"Vzz_1e21_V_per_m2": 3.57, "asymmetry": 0.13, "isotope": "2H", "quadrupole_coupling_size_MHz": 0.247, "highest_NQR_line_MHz": 0.193}, "H4": {"Vzz_1e21_V_per_m2": 2.79, "asymmetry": 0.03, "isotope": "2H", "quadrupole_coupling_size_MHz": 0.193, "highest_NQR_line_MHz": 0.146}, "H5": {"Vzz_1e21_V_per_m2": 3.15, "asymmetry": 0.15, "isotope": "2H", "quadrupole_coupling_size_MHz": 0.218, "highest_NQR_line_MHz": 0.171}, "H6": {"Vzz_1e21_V_per_m2": 2.78, "asymmetry": 0.06, "isotope": "2H", "quadrupole_coupling_size_MHz": 0.192, "highest_NQR_line_MHz": 0.147}, "H7": {"Vzz_1e21_V_per_m2": 2.8, "asymmetry": 0.04, "isotope": "2H", "quadrupole_coupling_size_MHz": 0.193, "highest_NQR_line_MHz": 0.147}, "H8": {"Vzz_1e21_V_per_m2": 2.73, "asymmetry": 0.06, "isotope": "2H", "quadrupole_coupling_size_MHz": 0.188, "highest_NQR_line_MHz": 0.144}, "S": {"Vzz_1e21_V_per_m2": 21.6, "asymmetry": 0.07, "isotope": "33S", "quadrupole_coupling_size_MHz": 36.2, "highest_NQR_line_MHz": 18.1}}}, "ground_state": {"method": "r²SCAN+rVV10", "program": "our DFT code", "energy_above_hull_meV_per_atom": 201, "magnetic_order": "ferromagnetic", "kind_of_order_is_decided_in_this_method": false}, "notes_on_the_results": {"notes": ["By Löwdin's projections, N1's p orbital along the axis of Vzz holds 1.56 electrons, and the two across it 1.16 each on average; N2's p orbital along the axis of Vzz holds 1.45 electrons, and the two across it 1.27 each on average; N3's p orbital along the axis of Vzz holds 1.59 electrons, and the two across it 1.14 each on average. These counts move charge from anions to cations, so they compare only between sites with like neighbours, and to about 0.03 electron. In our tests such counts followed large changes of a gradient, but not always those of about 10%.", "Where the asymmetry is near 1, Vzz's sign and axis say little.", "The remaining notes are on the crystal's structure and ground state.", "Its volume ends 7% smaller than in the measured structure from which it began. The calculation leaves out thermal and zero-point expansion.", "The magnetic order is undecided, since the lowest states are too close to rank with confidence."]}, "run_times": {"this_property": ["Our DFT code, r²SCAN+rVV10 single point with electric field gradients (39 atoms, 112 k-points, spin-polarised): 53 s on 16 vCPUs (AMD EPYC).", "Our DFT code, r²SCAN+rVV10 single point (39 atoms, 112 k-points, spin-polarised): 56 s on 16 vCPUs (AMD EPYC).", "Together these used 29 vCPU-minutes."]}}